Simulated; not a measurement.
{"formula": "LiTl2SrI5", "space_group": "Cmc2_1", "property": "orbital make-up of the electronic states", "method": {"name": "r²SCAN+rVV10, with Löwdin's projections of the states", "program": "our DFT code", "known_error": "In our tests on 61 crystals, our DFT code and VASP agreed within 0.05 eV on a centre and 1 point on a share nine times in ten, but another choice of orbitals often changes a share by 10 to 60% of itself, and typically moves a centre by 0.1 eV, or by 0.3 for an early metal's d and 0.7 for a metal's p."}, "notes": ["Our DFT code projects the states on free atoms' orbitals, made orthogonal by Löwdin's method, and our own script averages over energy, so counts and shares are approximate.", "A shell's centre is the mean energy of the middle 80% of its filled states, over all its element's atoms, and its marks are the means around their 10% and 90% points. Its count includes its share of the bonds, so a formally empty shell has one too.", "Energies are from the valence-band top, and states are counted down to −17 eV. A shell may have gaps between its marks, so its centre is a mean and needn't be a level. Weight in a distant band can pull a mark far out, and the centre too.", "The shares of the highest filled and the lowest empty state are means over any states that are degenerate with them. Those within 0.3 eV can differ, since a flatter band nearby can outweigh that state.", "The rest of the states lies in shells that aren't named, such as most elements' outer s, or in no orbital, as between the atoms. Most metals' empty p shells aren't projected on, so their neighbours' counts and shares take in part of that weight.", "The empty d shell of Sr is projected on for the shares, and not for the counts.", "The d shell of Sr is wide enough to take in part of the neighbours' states, so its weight in the filled states can be too high.", "These states are calculated without spin–orbit coupling, which would split I 5p and Tl 6p.", "The remaining notes are on the crystal's structure and ground state.", "Without spin–orbit coupling, the gap in r²SCAN+rVV10 of a halide of Tl or Pb is typically about 10% too narrow.", "With spin–orbit coupling a gap in r²SCAN+rVV10 is usually too narrow, so it needn't be nearer the real one than the gap without."], "values": {"filled_shells": {"Tl 6s": {"electrons_per_atom": 2.0, "centre_eV": -3.97, "lower_mark_eV": -4.9, "upper_mark_eV": -0.6}, "Tl 6p": {"electrons_per_atom": 0.9, "centre_eV": null, "lower_mark_eV": null, "upper_mark_eV": -0.9}, "I 5p": {"electrons_per_atom": 5.5, "centre_eV": -1.48, "lower_mark_eV": -2.7, "upper_mark_eV": -0.6}}, "shares_within_0.3_eV_of_the_valence_band_top_percent": {"I 5p": 73, "Tl 6s": 22, "Tl 6p": 3, "Sr 4d": 1, "the rest": 1}, "shares_within_0.3_eV_of_the_conduction_band_bottom_percent": {"Tl 6p": 73, "Sr 4d": 7, "I 5p": 4, "the rest": 16}, "shares_of_the_highest_filled_state_percent": {"I 5p": 70, "Tl 6s": 27, "Tl 6p": 2, "Sr 4d": 1, "the rest": 1}, "shares_of_the_lowest_empty_state_percent": {"Tl 6p": 72, "Sr 4d": 11, "I 5p": 1, "the rest": 16}}, "structure": {"cell": {"a": 4.726, "b": 20.139, "c": 14.492}, "sites": [["Li", "4a", 0, 0.0507, 0], ["Tl", "4a", 0, 0.3793, 0.0938], ["Tl", "4a", 0, 0.3938, 0.7428], ["Sr", "4a", 0, 0.3008, 0.4001], ["I", "4a", 0, 0.0076, 0.6656], ["I", "4a", 0, 0.1407, 0.4153], ["I", "4a", 0, 0.1874, 0.0568], ["I", "4a", 0, 0.2088, 0.7462], ["I", "4a", 0, 0.4634, 0.4046]], "relaxed_in": "r²SCAN+rVV10", "starting_structure": "a calculated one from the Alexandria database"}, "ground_state": {"method": "r²SCAN+rVV10", "program": "our DFT code", "energy_above_hull_meV_per_atom": 6, "magnetic_order": "none"}, "notes_on_the_results": {"notes": ["Part of Tl 6p lies far down, among the s bands, which pull its lower mark down to −11.7 eV, and can pull its centre too, which comes out at −3.32 eV, so neither is given as a value."]}, "run_times": {"this_property": ["Our DFT code, r²SCAN+rVV10 single point with density of states, 2 runs (18 atoms, 108 k-points, 576-point k-mesh for the density of states): 5.0 min each on 16 vCPUs (Intel Xeon).", "Of these, the runs added for the analysis of the shells (methods run: r²SCAN+rVV10) used 79 vCPU-minutes.", "Of these, the runs added for the analysis of the band edges (methods run: r²SCAN+rVV10) used 79 vCPU-minutes.", "A calculation may also rest on runs that weren't added for it."]}}